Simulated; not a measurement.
{"formula": "Rb2ZrF6", "space_group": "P-3m1", "property": "the optical frequencies, with the atoms that move in each", "method": {"name": "lattice dynamics at Γ, starting from the crystal as relaxed in PBE0", "program": "our DFT code", "run_in": "PBE0", "as_run": ["Our DFT code calculated the vibrations at Γ by perturbation theory in PBE0, for the relaxed crystal."], "in_general": "The harmonic frequencies at the zone centre of the primitive cell are calculated in the ground state's own method and magnetic order, for a metal or an insulator. They leave out the longitudinal shift, anharmonicity and the rest of the zone, so they can't show that a crystal is stable. Against 15 or more crystals' measurements, r²SCAN's and HSE06's highest frequency was typically 2 or 3% off, more if soft. Our DFT code gives the force constants, or VASP the forces on displaced atoms, from which our own scripts take them. The scripts impose the crystal's symmetry and the acoustic sum rule, and find the modes."}, "notes": ["Our DFT code calculated the vibrations at Γ by perturbation theory in PBE0, for the relaxed crystal."], "caution": "Some of these results are doubtful; see the notes after them.", "values": {"lowest_optical_vibration_at_Γ_in_cm⁻¹": -19, "highest_vibration_at_Γ_without_the_longitudinal_shift_in_cm⁻¹": 579}, "structure": {"cell": {"a": 6.21, "c": 4.874}, "sites": [["Rb", "2d", "1/3", "2/3", 0.3133], ["Zr", "1a", 0, 0, 0], ["F", "6i", 0.1564, 0.8436, 0.7741]], "relaxed_in": "PBE0", "starting_structure": "a measured one from the Crystallography Open Database"}, "notes_on_the_results": {"notes": ["Optical vibrations at Γ in cm⁻¹, each with the element that has the largest share of its kinetic energy: 19i (100% F), 59 (100% Rb), 65 (×2, 100% F), 65 (54% Rb), 70 (×2, 53% Rb), 73 (×2, 99% Rb), 137 (×2, 99% F), 142 (100% F), 172 (64% F), 218 (×2, 66% F), 230 (×2, 99% F), 248 (100% F), 458 (×2, 100% F), 485 (75% F), 494 (×2, 69% F), 579 (100% F). In a polar crystal these are the transverse frequencies.", "The lowest frequency is too near zero to tell whether the crystal would distort, since for such a vibration a real one under 29 cm⁻¹ can't be told from an imaginary one.", "With an imaginary vibration, no element's frequency in step with its copies is given, nor the root mean square of all."], "on_the_method": {"caveats": ["The lowest frequency is too near zero to tell whether the crystal would distort, since for such a vibration a real one under 29 cm⁻¹ can't be told from an imaginary one."]}}, "run_times": {"this_calculation": ["Our DFT code, PBE0 DFPT Γ-point phonons with their ground state (9 atoms, 80 k-points): 8.3 min on 32 vCPUs (Intel Xeon)."]}}